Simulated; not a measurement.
{"formula": "LiCuPdO4", "space_group": "Imma", "property": "effective masses", "method": {"name": "r²SCAN without spin–orbit coupling or phonons, as the bare bands' conductivity masses, averaged over each edge's carriers at 300 K", "program": "The DFT code and BoltzTraP2 26.3.1"}, "notes": ["A carrier's mass is the harmonic mean over directions.", "The distance to the next band is the least at one k-point, among the states within 0.1 eV of the edge.", "The moments are held in their order, which a real crystal may have lost at 300 K. Another order, even of nearly the same energy, can halve or double a heavy mass.", "The remaining notes are on the crystal's structure and ground state.", "r²SCAN can choose the wrong magnetic order, or give one to a crystal that really has none."], "caution": "Some of these results are doubtful; see the notes after them.", "values": {"electron_mass_mₑ": 5.8, "electron_masses_by_direction_mₑ": {"along a": 3.1, "along b": 9.4, "along c": 12}, "electron_density_of_states_mass_mₑ": 4.7, "effective_density_of_conduction_states_at_300_K_per_cm3": 2.5e+20, "distance_to_the_next_conduction_band_of_its_spin_eV": 0.0, "hole_mass_mₑ": 2.1, "hole_masses_by_direction_mₑ": {"along a": 0.75, "along c": 14, "along b": 22}, "hole_density_of_states_mass_mₑ": 3.9, "effective_density_of_valence_states_at_300_K_per_cm3": 2e+20, "distance_to_the_next_valence_band_of_its_spin_eV": 0.25}, "structure": {"cell": {"a": 5.823, "b": 5.977, "c": 8.385}, "sites": [["Li", "4e", 0, 0.25, 0.6337], ["Cu", "4c", 0.25, 0.25, 0.25], ["Pd", "4a", 0, 0, 0], ["O", "8h", 0, 0.0255, 0.2377], ["O", "8i", 0.228, 0.25, 0.0126]], "relaxed_in": "r²SCAN", "starting_structure": "a calculated one from the Alexandria database"}, "ground_state": {"method": "r²SCAN", "program": "dft", "energy_above_hull_meV_per_atom": 0, "magnetic_order": "antiferromagnetic"}, "notes_on_the_results": {"notes": ["The gap of these bands, 0.81 eV, is well under HSE06's, 2.33, but HSE06 can overstate the gaps of such compounds, so either may be the nearer.", "The magnetic cell is twice as large as the crystal's primitive cell. That folds the bands, so the next band can be the same one, brought from another wavevector.", "The remaining notes are on the crystal's structure and ground state.", "Without a U, the gap in r²SCAN of a compound with moments on an open d shell can be several times too narrow."], "on_the_method": {"known_error": "We have no test on magnets or on bands as narrow as its electrons', whose masses depend strongly on the functional, and whose real carriers often hop as small polarons."}}, "run_times": {"this_property": ["r²SCAN single point with band energies, 7 runs (28 atoms, 150 k-points, spin-polarised): from 27 s (bands at 1 k-point) to 1.9 min (bands at 320 k-points) on 16 vCPUs, summing to 8.3 min.", "BoltzTraP2, band interpolation and Boltzmann transport (28 atoms, 20 bands, 533 irreducible k-points): 29 s on 4 vCPUs (AMD EPYC).", "Together these used 2.3 vCPU-hours."]}}